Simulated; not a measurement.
{"formula": "CaYV2O6", "space_group": "P2_1", "property": "effective masses", "method": {"name": "r²SCAN+U without spin–orbit coupling or phonons, as the bare bands' conductivity masses, averaged over each edge's carriers at 300 K", "program": "The DFT code and BoltzTraP2 26.3.1"}, "notes": ["A carrier's mass is the harmonic mean over directions.", "The distance to the next band is the least at one k-point, among the states within 0.1 eV of the edge.", "The moments are held in their order, which a real crystal may have lost at 300 K. Another order, even of nearly the same energy, can halve or double a heavy mass.", "Values are capped at 50 mₑ. A heavier mass is only rough, and the interpolation's noise can make it far too light.", "These masses can depend strongly on the U, and with the same U two codes differed by a quarter in one of our tests. Real carriers in such a crystal may hop as small polarons, which are left out.", "Coordinates of k are in the reciprocal axes of the conventional cell.", "The remaining notes are on the crystal's structure and ground state.", "The crystal's relaxation began in space group Pmc2_1 with 20 atoms in the primitive cell, and didn't keep that symmetry.", "In our tests on oxides, the gap in r²SCAN with a U missed measured ones by 0.5 eV on average, and was about as often too wide as too narrow.", "r²SCAN+U can choose the wrong magnetic order, or give one to a crystal that really has none.", "With a U, an order of the d orbitals can distort a crystal far more than it really does."], "caution": "Some of these results are doubtful; see the notes after them.", "structure": {"cell": {"a": 5.268, "b": 5.499, "c": 7.62, "beta": 90.3}, "sites": [["Ca", "2a", 0.2421, 0, 0.4988], ["Y", "2a", 0.2657, 0.1173, 0.9973], ["V", "2a", 0.2419, 0.5545, 0.7457], ["V", "2a", 0.2454, 0.5544, 0.2541], ["O", "2a", 0.0364, 0.2457, 0.2868], ["O", "2a", 0.0574, 0.2521, 0.7099], ["O", "2a", 0.1492, 0.5213, 0.0006], ["O", "2a", 0.3328, 0.5779, 0.5007], ["O", "2a", 0.4565, 0.8503, 0.8066], ["O", "2a", 0.461, 0.862, 0.1959]], "relaxed_in": "r²SCAN+U (U = 1 eV on V)", "starting_structure": "a guess, made by putting other elements into another crystal's structure, and relaxing or resizing it with learned potentials"}, "values": {"electron_mass_mₑ": 4.1, "electron_masses_by_direction_mₑ": {"along b": 2.6, "along a": 3.0, "along c": "over 50"}, "electron_density_of_states_mass_mₑ": 10, "effective_density_of_conduction_states_at_300_K_per_cm3": 8.5e+20, "conduction_bottom_at": "zone-boundary point k = (0, 0.5, 0)", "distance_to_the_next_conduction_band_of_its_spin_eV": 0.04, "hole_mass_mₑ": 6.3, "hole_masses_by_direction_mₑ": {"along b": 3.0, "along a": 7.0, "along c": "over 50"}, "hole_density_of_states_mass_mₑ": 11, "effective_density_of_valence_states_at_300_K_per_cm3": 9e+20, "valence_top_at": "zone-boundary point k = (0.5, 0.5, −0.5)", "distance_to_the_next_valence_band_of_its_spin_eV": 0.06}, "ground_state": {"method": "r²SCAN+U", "program": "dft", "energy_above_hull_meV_per_atom": 0, "magnetic_order": "antiferromagnetic"}, "notes_on_the_results": {"notes": ["Electrons, whose edge lies at the zone-boundary point k = (0, 0.5, 0): 2.62 mₑ along b, 2.95 along a and 52 along c, with a harmonic mean of 4.06. Their density-of-states mass, with all bands and valleys, is 10.5 mₑ. At the edge's own wavevector, the next band of its spin lies 0.15 eV higher. Among the states within 0.1 eV of the edge, that vertical distance falls to about 0.04 eV.", "Holes, whose edge lies at the zone-boundary point k = (0.5, 0.5, −0.5): 3.04 mₑ along b, 6.99 along a and 190 along c, with a harmonic mean of 6.29. Their density-of-states mass, with all bands and valleys, is 10.9 mₑ. At the edge's own wavevector, the next band of its spin lies 0.23 eV lower. Among the states within 0.1 eV of the edge, that vertical distance falls to about 0.06 eV.", "HSE06 puts the conduction bottom at zone-boundary point k = (0.5, 0, 0), so the electrons' masses may differ from these.", "The gap of these bands, 0.78 eV, is well under HSE06's, 1.98, but HSE06 can overstate the gaps of such compounds, so either may be the nearer."], "on_the_method": {"known_error": "We have no test on magnets or on bands as narrow as its electrons' and holes', whose masses depend strongly on the functional and the U, and whose real carriers often hop as small polarons."}}, "run_times": {"this_property": ["r²SCAN+U single point with band energies, 6 runs (20 atoms, 200 k-points, spin-polarised): from 50 s (bands at 2 k-points) to 2.5 min (bands at 320 k-points) on 16 vCPUs (AMD EPYC), summing to 10 min.", "BoltzTraP2, band interpolation and Boltzmann transport (20 atoms, 8 bands, 651 irreducible k-points): 8 s on 4 vCPUs (AMD EPYC).", "Together these used 2.8 vCPU-hours."]}}